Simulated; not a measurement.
{"formula": "CaBr2·6H2O", "space_group": "P321", "property": "point defect", "of": {"defect": "N on O's site", "site": ["O", "3e", 0.3015, 0, 0]}, "method": {"name": "HSE06 supercell at one k-point, with the atoms held where r²SCAN+rVV10 left them after a search in PBEsol, and corrected for its size", "program": "VASP 6.6.1, with our DFT code for the band gap and the permittivities, and pydefect 0.10.1 for the correction"}, "notes": ["Charges from +1 to −1 were calculated, in a supercell of 126 atoms whose images lie 11.2 Å apart. There, at one mean-value k-point, away from Γ, VASP relaxed twelve defect structures with PBEsol, and then, with r²SCAN+rVV10, the best at each charge that the defect held. A relaxation stops, often at its first step in the second functional, once it is predicted to gain under 4 meV more in the first or 8 meV in the second, and that gain is counted. One that runs out of steps may have up to 50 meV left. The size correction (after Kumagai and Oba) uses a static permittivity of 5.4 to 9.3 by axis. Of two sites it is on the one that is lowest at a charge of −1, by 0.72 eV in PBEsol. Its other charges were started only there, and on another site its levels may differ.", "Only the nearest neighbours are listed, so longer bonds may be left out.", "The remaining notes are on the crystal's structure and ground state.", "The gap in r²SCAN+rVV10 is typically 20 to 30% too narrow, by our tests."], "caution": "Some of these results are doubtful; see the notes after them.", "values": {"host_band_gap_eV": 5.37, "stable_charges": [1, -1], "further_charges_may_be_stable": true, "transition_levels": [{"charges": "+1/-1", "above_valence_band_eV": 1.61, "below_conduction_band_eV": 3.76}]}, "structure": {"cell": {"a": 8.053, "c": 3.903}, "sites": [["Ca", "1a", 0, 0, 0], ["O", "3e", 0.3015, 0, 0], ["O", "3f", 0.7952, 0, 0.5], ["H", "6g", 0.0968, 0.4229, 0.0984], ["H", "6g", 0.1097, 0.7759, 0.5286], ["Br", "2d", "1/3", "2/3", 0.4447]], "relaxed_in": "r²SCAN+rVV10", "starting_structure": "a measured one from the Crystallography Open Database"}, "ground_state": {"method": "r²SCAN+rVV10", "program": "our DFT code", "energy_above_hull_meV_per_atom": 0, "magnetic_order": "none"}, "notes_on_the_results": {"notes": ["VASP then ran HSE06 on three of the defect's structures and on the perfect cell, with the atoms held. Those are the states that were stable in r²SCAN or might become so, and the hybrid hasn't tested any other charge. The valence-band top is the perfect cell's highest level, moved by r²SCAN's step from its k-point to the true top, and the gap of 5.4 eV is HSE06's by our DFT code.", "As the Fermi level rises through the gap, the defect's charge goes from +1 to −1. (+1/−1) lies 1.61 eV above the valence-band top and 3.76 eV below the conduction-band bottom. It takes more than one electron at once, but there the charge 0 lies 0.06 eV higher, so near that a negative U isn't shown.", "Counting from the valence-band top, the study from r²SCAN+rVV10's energies, in the same gap, has (+1/0) at 1.34 eV; (0/−1) at 1.57 eV.", "At a charge of −1, it has 3 H at 1.03 Å, where O had 2 H at 0.97 Å, and one H atom has moved 1.7 Å towards the defect's site. At a charge of +1, it has 2 H at 1.03 Å, where O had 2 H at 0.97 Å, and lies 0.8 Å off the site, and 2 H atoms have moved 1.1 Å off their sites.", "HSE06 often makes so wide a gap too narrow, by a few tenths of an eV or, in the widest, by over 2 eV, so levels may lie further from one edge or both than is given, and one just inside the true gap may be missed.", "The remaining notes are on the crystal's structure and ground state.", "Its volume ends 5% smaller than in the measured structure from which it began. The calculation leaves out thermal and zero-point expansion."], "on_the_method": {"known_error": "Only two deep acceptors' levels were checked, which were 0.06 and 0.13 eV deeper than measured."}}, "run_times": {"this_property": ["Our DFT code, r²SCAN single point, 2 runs (21 atoms): 8 s (45 k-points) and 10 s (250 k-points) on 4 vCPUs (AMD EPYC).", "Our DFT code, r²SCAN single point with band energies (21 atoms, 45 k-points, bands at 71 k-points): 7 s on 16 vCPUs (AMD EPYC).", "Our DFT code, r²SCAN single point with band energies (21 atoms, 45 k-points, bands at 4 k-points): 9 s on 4 vCPUs (AMD EPYC).", "Our DFT code, HSE06 single point (21 atoms, 36 k-points): 20 s on 16 vCPUs (Intel Xeon).", "Our DFT code, r²SCAN single point with band energies (21 atoms, 128 k-points, bands at 4 k-points): 12 s on 4 vCPUs (AMD EPYC).", "Our DFT code, r²SCAN DFPT Γ-point phonons, permittivity and Born charges with their ground state (21 atoms, 45 k-points, further k-points of its own for the field's response): 29 s on 16 vCPUs (AMD EPYC).", "pydefect, finite-size charge corrections, 13 runs: 2 to 4 s each on 4 vCPUs, summing to 38 s.", "Its runs, timed or not, include those on the perfect crystal, and the semilocal search for the defect's structures."]}}